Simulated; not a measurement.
{"fragment": "Cl", "formula": "Cl", "covered_by": "iPr-dad*, 1 in the cell, or 0.6 a nm²", "abbreviations": {"iPr-dad": "1,4-diisopropyl-1,4-diazabutadiene, C8H16N2"}, "face": "NiSi(111)", "about": "Part of a network of reactions for the thermal atomic layer deposition of NiSi on itself. The slab was cut from the crystal at rev-vdW-DF2's lattice (a = 5.156, b = 3.364, c = 5.600 Å), and is 8.2 Å thick, with its lowest 57% of atoms held and Ni and Si outermost. In rev-vdW-DF2 it had the lowest surface energy, by only 1 to 3%, of 39 endings of 9 low-index faces that aren't polar, each in its smallest cell, at chemical potentials midway between those of the film's equilibria with its two neighbouring solids. In rev-vdW-DF2's tests of this slab with Cl, CO and an adatom, a finer k-mesh than the energies' moved an energy of adsorption by up to 0.01 eV (0.8%), a wider cell (where the site was the same) by 0.009 eV (0.7%), and more held layers by 0.03 eV (2.3%), where the percentages are of those energies' mean size.", "method": "Plane-wave PAW DFT in our DFT code. rev-vdW-DF2 made the structures and vibrations, from starts that learned potentials proposed, and r²SCAN+rVV10, optB88-vdW and RPBE are single points on those structures. optB88-vdW is close kin to rev-vdW-DF2, so their agreement shows little. RPBE has no dispersion, so it binds large fragments too weakly, to the slab and to each other. A star marks what is adsorbed. Energies are electronic, with no zero-point energy unless they say so. PET-MAD ran with D3 dispersion. The slab is Ni56Si64, with its lowest 68 atoms held, in a cell of 1.54 nm² by 25 Å, with a dipole correction. Its k-mesh is 2×2 shifted for structures and 3×3 shifted for energies, which are extrapolated from a Gaussian smearing of 0.2 eV. Each energy had a search for lower electronic states. rev-vdW-DF2's also tested for a magnet, and the other methods have spin only where it found one. In a bond or a structure the slab's atoms are marked (s) and the layer's (l), and z is from the slab's highest atom under the layer alone. Atoms count as bonded within 1.22 times the sum of their covalent radii plus 0.1 Å, and hollows of different stacking aren't told apart. Wavenumbers are with the slab held still, so by the reduced mass the stretch of a bond to one of its atoms is too low, by up to about half where that atom is much the lighter. The layer is held still too, so the stretch of a heavy atom's bond to one of its light atoms can be several times too low. The layer's copies are spectators, and whatever the equation names is added to them. Every structure has that same count, which stay whole on the slab but are arranged anew, and its energy is taken against the layer alone, as its own search arranged it, which needn't be the lowest way. What is added can squeeze the spectators into the rest of a small cell, which can cost more than on a wide face at this coverage. Only a metal atom that is added, bare or in a complex, may bond to spectators, and not if one of its ligands is their like. Any other bond to one counts as another species, and so as another step. Whether such a layer would form, or last at a process's temperature, isn't tested here.", "the_layer_alone_in_rev-vdW-DF2": {"copies_by_their_bonds": {"C to 1 Si; N to 1 Si (×2)": 1}}, "known_errors": ["Against 9 binding energies of H, O and small molecules on Ru, Rh and Ir, derived from measurements, the mean absolute error was 0.33 eV (29% of the mean size) in rev-vdW-DF2, 0.49 (43%) in r²SCAN+rVV10, 0.33 (29%) in optB88-vdW and 0.29 (25%) in RPBE. In rev-vdW-DF2, all of them were too strong. RPBE's error is mostly that of NH₃ and two alkanes, which it binds too weakly or not at all. In rev-vdW-DF2, 7 differences between them of over 0.2 eV (0.61 on average) were 25% off, and 100% had the right sign. So rev-vdW-DF2 missed our pass mark (0.2 eV and 25%, with differences under 50% off and 85% right in sign). Trends between faces are barely tested. No measured case had a halogen, a precursor or a large ligand, or was on Mo or a compound.", "That check is of clean faces. Among spectators only two values were checked, water's binding among O on Ru and CO's barrier to burning among O on Rh (with 0.44 of a layer, against the measured 0.5), and the mean absolute error was 0.18 eV (20% of the mean size) in rev-vdW-DF2, 0.33 (37%) in r²SCAN+rVV10, 0.18 (21%) in optB88-vdW and 0.27 (30%) in RPBE. These are too few for a pass.", "A lower arrangement may exist. A fragment that is no step's reactant has seldom had such a start.", "Of 161 random states and tops on covered faces, a search twice as long from another seed found one lower by over 0.1 eV for 29 (18%), by 1.12 eV at most, and only a higher one for 25. It found one for 1 of the 2 that had none.", "In 14 random cases with no spin in the narrower cells, VASP's r²SCAN+rVV10 gave the saddles' heights over their two ends within 0.008 eV of this program's on average (1.0% of their mean size), and 0.04 eV at worst."], "search": "The learned potential PET-MAD relaxed 64 starts, and then 32 changes to the lowest. Some were set aside, as it bonded to a spectator (2 starts). Another learned potential relaxed the lowest again. DFT relaxed 4 of the proposed structures.", "reaction": "Cl(g) → Cl*", "its_energy_eV": {"covered": {"rev-vdW-DF2": -3.9, "r²SCAN+rVV10": -4.05, "optB88-vdW": -3.89, "RPBE": -3.49, "range": "0.56 eV, 15% of their mean size (0.16 eV without RPBE)", "signs": "agree"}, "clean": {"rev-vdW-DF2": -3.84, "r²SCAN+rVV10": -3.98, "optB88-vdW": -3.82, "RPBE": -3.45}}, "rise_from_the_clean_face_eV": {"rev-vdW-DF2": -0.07, "r²SCAN+rVV10": -0.07, "optB88-vdW": -0.08, "RPBE": -0.05, "range": "0.03 eV, of values near zero (0.01 eV without RPBE)", "signs": "agree"}, "in_rev-vdW-DF2": {"bonded": "Cl to 1 Si", "bonded_on_the_clean_face": "Cl to 1 Si", "bonds_to_the_slab_Å": {"Cl1–Si(s)": [2.12]}, "bader_charge_e": -0.75, "work_function_eV": {"the_layer_alone": 3.88, "with_it": 4.01}, "to_the_nearest_spectators_Å": ["Cl1–H(l) 3.73"], "structure_Å": "Cl1 0.00 0.00 2.04; Si(s) 0.31 -0.38 -0.02; H(l) 1.48 -3.42 2.12"}, "notes": ["Some of the clean face's values are from a cell of another width."], "run_times": ["a search for a fragment's layers with the learned potential PET-MAD (276 atoms): 7,691 s on 16 vCPUs (AMD EPYC).", "anneals by molecular dynamics, and relaxations with a learned potential, and not DFT (146 atoms): 81 s on one shared H100.", "relaxations with a learned potential, and not DFT, 2 runs (146 to 147 atoms): 2 s each on one shared H100.", "rev-vdW-DF2 relaxation of a slab in our DFT code, 9 runs (146 to 147 atoms): 213 to 655 s each on 16 vCPUs (AMD EPYC, Intel Xeon).", "rev-vdW-DF2 single point on a slab in our DFT code, with a search for lower electronic states, 4 runs (146 to 147 atoms): 151 to 1,782 s each on 16 vCPUs (AMD EPYC, Intel Xeon).", "a search for a fragment's poses with the learned potential PET-MAD (121 atoms): 130 s on 16 vCPUs (AMD EPYC).", "a search for a fragment's poses among spectators with the learned potential PET-MAD (147 atoms): 452 s on 16 vCPUs (Intel Xeon).", "r²SCAN+rVV10 single point on a slab in our DFT code, with a search for lower electronic states, 2 runs (146 to 147 atoms): 288 to 380 s each on 16 vCPUs (AMD EPYC).", "optB88-vdW single point on a slab in our DFT code, with a search for lower electronic states, 2 runs (146 to 147 atoms): 131 to 265 s each on 16 vCPUs (Intel Xeon).", "RPBE single point on a slab in our DFT code, with a search for lower electronic states, 2 runs (146 to 147 atoms): 58 to 93 s each on 16 vCPUs (AMD EPYC).", "rev-vdW-DF2 force constants of an adsorbate by finite differences in our DFT code (147 atoms): 301 s on 16 vCPUs (Intel Xeon)."]}